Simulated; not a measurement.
{"material": "amorphous Ga₀.₉Lu₀.₁O₁.₀₉N₀.₂₇ on GaN", "family": "amorphous insulators on GaN and silicon carbide", "design": {"channel": "GaN", "host": "Ga", "guest": "Lu", "share": 0.1, "nitrogen": 0.2}, "what": "one periodic stack of amorphous Ga₀.₉Lu₀.₁O₁.₀₉N₀.₂₇ and GaN(0001), with two interfaces", "formula": "Ga171Lu6H18N137O69", "method": "Quenched from the melt with the learned potential PET-MAD, and partly relaxed in r²SCAN with the channel's inner planes held. The barriers use this stack's line-up, HSE06 edges for the channel, and dielectric-dependent PBE0 edges for the vibrating glass. The channel is two mirrored halves, whose backs are capped with hydrogen and face each other across a gap.", "check_against_measurements": {"summary": "Barriers for holes were compared with 18 photoemission values from three groups, mostly of simple oxides on GaN. A change of insulator within one group's values was 0.63 eV off, against 1.03 eV for predicting no change, but among the metal oxides alone it was hardly better than predicting no change. Barriers for electrons failed the same check (1.6 eV off, no better than no change), and oxynitrides, the interface's own dipole and the other properties are unchecked.", "properties": {"barrier for holes": {"bar": "missed, with an error in a change of 0.63 eV, where 0.5 was allowed and predicting no change gives 1.03", "least_change_taken_as_resolved": "0.65 eV"}}, "failed": {"barrier for electrons": "an error in a change of 1.63 eV, against a bar of 0.50 and 1.60 for predicting no change"}}, "known_limit": "Against 12 measured cases on GaN and SiC, ten of this method's conduction edges were within about 0.8 eV, as often high as low. MgO's was about 3 eV too low, and that of an oxide of Al and Ti 1.5 eV too high. So a change in the barrier for electrons between insulators was no better than predicting none.", "caveats": ["By our own rule, a cell is partly crystallised if its cations' strongest Bragg peak is over half a perfect crystal's. Glassy ones have 0.15 to 0.4 of it, and some lie between.", "The hybrid's gaps of these glasses can miss those of real films by about 2 eV either way. Silica's is 9.9 eV against a measured 8.9 (Afanas'ev and Stesmans, 2000), and MgO's barriers on GaN are 2.3 eV for holes and 0.1 for electrons, against a measured 1.2 and 2.8 (Supardan and colleagues, 2019)."], "against_photoemission": "This very pair wasn't compared. In the check's Ga₂O₃ on GaN, the insulator's conduction edge over the channel's valence edge is 0.38 eV below one group's measured value, and the barrier for holes is within 0.1 eV of one group's measured value. Nitrogen moves the valence edge, and this design may miss by another amount.", "quench_ps": 13.8, "partly_crystallised": false, "strongest_bragg_peak_of_the_cations": 0.265, "barriers_ev": {"electrons": 0.932, "holes": -0.092}, "r2scan_gap_at_one_k_point_ev": 0.715, "largest_force_left_ev_angstrom": 0.107, "structure_from_learned_potential": {"lattice_angstrom": [[9.567, 5.524, 0.0], [-9.567, 5.524, 0.0], [0.0, 0.0, 48.031]], "sites_fractional": [["Ga", 0.9942, 0.4994, 0.5858], ["Ga", 0.1651, 0.8355, 0.5834], ["Ga", 0.0039, 0.007, 0.581], ["Ga", 0.1659, 0.336, 0.5834], ["Ga", 0.3315, 0.6684, 0.5821], ["Ga", 0.3349, 0.1694, 0.5842], ["Ga", 0.4943, 0.5021, 0.582], ["Ga", 0.6693, 0.8344, 0.5823], ["Ga", 0.4999, 0.9986, 0.5859], ["Ga", 0.6648, 0.3377, 0.5892], ["Ga", 0.834, 0.669, 0.5825], ["Ga", 0.8342, 0.1667, 0.585], ["N", 0.1626, 0.6673, 0.5711], ["N", 0.3348, 0.0015, 0.5716], ["N", 0.172, 0.1735, 0.5699], ["N", 0.3284, 0.5019, 0.5693], ["N", 0.5005, 0.8347, 0.5705], ["N", 0.5011, 0.3357, 0.5715], ["N", 0.6651, 0.666, 0.5702], ["N", 0.8343, 0.0023, 0.5698], ["N", 0.6657, 0.1691, 0.5735], ["N", 0.8294, 0.4987, 0.5714], ["N", 0.0016, 0.8376, 0.5696], ["N", 0.9984, 0.3348, 0.5711], ["Ga", 0.1652, 0.666, 0.5302], ["Ga", 0.3339, 0.0003, 0.5305], ["Ga", 0.1683, 0.1683, 0.5295], ["Ga", 0.3323, 0.4999, 0.5292], ["Ga", 0.5001, 0.8341, 0.5299], ["Ga", 0.5013, 0.3333, 0.5307], ["Ga", 0.6667, 0.6665, 0.5296], ["Ga", 0.8334, 0.0009, 0.5295], ["Ga", 0.6665, 0.1677, 0.5316], ["Ga", 0.8323, 0.4985, 0.5308], ["Ga", 0.0004, 0.8336, 0.5294], ["Ga", 0.9996, 0.3337, 0.5305], ["N", 0.0, 0.5, 0.5168], ["N", 0.1667, 0.8333, 0.5168], ["N", 0.0, 0.0, 0.5168], ["N", 0.1667, 0.3333, 0.5168], ["N", 0.3333, 0.6667, 0.5168], ["N", 0.3333, 0.1667, 0.5168], ["N", 0.5, 0.5, 0.5168], ["N", 0.6667, 0.8333, 0.5168], ["N", 0.5, 0.0, 0.5168], ["N", 0.6667, 0.3333, 0.5168], ["N", 0.8333, 0.6667, 0.5168], ["N", 0.8333, 0.1667, 0.5168], ["Ga", 0.0, 0.5, 0.476], ["Ga", 0.1667, 0.8333, 0.476], ["Ga", 0.0, 0.0, 0.476], ["Ga", 0.1667, 0.3333, 0.476], ["Ga", 0.3333, 0.6667, 0.476], ["Ga", 0.3333, 0.1667, 0.476], ["Ga", 0.5, 0.5, 0.476], ["Ga", 0.6667, 0.8333, 0.476], ["Ga", 0.5, 0.0, 0.476], ["Ga", 0.6667, 0.3333, 0.476], ["Ga", 0.8333, 0.6667, 0.476], ["Ga", 0.8333, 0.1667, 0.476], ["N", 0.1667, 0.6667, 0.4627], ["N", 0.3333, 1.0, 0.4627], ["N", 0.1667, 0.1667, 0.4627], ["N", 0.3333, 0.5, 0.4627], ["N", 0.5, 0.8333, 0.4627], ["N", 0.5, 0.3333, 0.4627], ["N", 0.6667, 0.6667, 0.4627], ["N", 0.8333, 1.0, 0.4627], ["N", 0.6667, 0.1667, 0.4627], ["N", 0.8333, 0.5, 0.4627], ["N", 0.0, 0.8333, 0.4627], ["N", 1.0, 0.3333, 0.4627], ["Ga", 0.1667, 0.6667, 0.4219], ["Ga", 0.3333, 1.0, 0.4219], ["Ga", 0.1667, 0.1667, 0.4219], ["Ga", 0.3333, 0.5, 0.4219], ["Ga", 0.5, 0.8333, 0.4219], ["Ga", 0.5, 0.3333, 0.4219], ["Ga", 0.6667, 0.6667, 0.4219], ["Ga", 0.8333, 1.0, 0.4219], ["Ga", 0.6667, 0.1667, 0.4219], ["Ga", 0.8333, 0.5, 0.4219], ["Ga", 0.0, 0.8333, 0.4219], ["Ga", 1.0, 0.3333, 0.4219], ["N", 0.0, 0.5, 0.4086], ["N", 0.1667, 0.8333, 0.4086], ["N", 0.0, 0.0, 0.4086], ["N", 0.1667, 0.3333, 0.4086], ["N", 0.3333, 0.6667, 0.4086], ["N", 0.3333, 0.1667, 0.4086], ["N", 0.5, 0.5, 0.4086], ["N", 0.6667, 0.8333, 0.4086], ["N", 0.5, 0.0, 0.4086], ["N", 0.6667, 0.3333, 0.4086], ["N", 0.8333, 0.6667, 0.4086], ["N", 0.8333, 0.1667, 0.4086], ["Ga", 0.0, 0.5, 0.3679], ["Ga", 0.1667, 0.8333, 0.3679], ["Ga", 0.0, 0.0, 0.3679], ["Ga", 0.1667, 0.3333, 0.3679], ["Ga", 0.3333, 0.6667, 0.3679], ["Ga", 0.3333, 0.1667, 0.3679], ["Ga", 0.5, 0.5, 0.3679], ["Ga", 0.6667, 0.8333, 0.3679], ["Ga", 0.5, 0.0, 0.3679], ["Ga", 0.6667, 0.3333, 0.3679], ["Ga", 0.8333, 0.6667, 0.3679], ["Ga", 0.8333, 0.1667, 0.3679], ["N", 0.1667, 0.6667, 0.3545], ["N", 0.3333, 1.0, 0.3545], ["N", 0.1667, 0.1667, 0.3545], ["N", 0.3333, 0.5, 0.3545], ["N", 0.5, 0.8333, 0.3545], ["N", 0.5, 0.3333, 0.3545], ["N", 0.6667, 0.6667, 0.3545], ["N", 0.8333, 1.0, 0.3545], ["N", 0.6667, 0.1667, 0.3545], ["N", 0.8333, 0.5, 0.3545], ["N", 0.0, 0.8333, 0.3545], ["N", 1.0, 0.3333, 0.3545], ["H", 0.3333, 1.0, 0.3333], ["H", 0.1667, 0.1667, 0.3333], ["H", 0.3333, 0.5, 0.3333], ["H", 0.5, 0.8333, 0.3333], ["H", 0.6667, 0.6667, 0.3333], ["H", 0.6667, 0.1667, 0.3333], ["H", 0.8333, 0.5, 0.3333], ["H", 0.0, 0.8333, 0.3333], ["H", 1.0, 0.3333, 0.3333], ["Ga", 0.9968, 0.4957, 1.0], ["Ga", 0.1652, 0.8278, 0.0025], ["Ga", 0.9959, 0.9964, 0.0015], ["Ga", 0.1653, 0.3312, 0.007], ["Ga", 0.3281, 0.6652, 0.0003], ["Ga", 0.3369, 0.1642, 0.9979], ["Ga", 0.5058, 0.503, 0.0016], ["Ga", 0.6629, 0.8323, 0.9999], ["Ga", 0.4963, 0.9991, 0.0006], ["Ga", 0.6675, 0.3339, 0.9989], ["Ga", 0.8357, 0.6677, 0.0016], ["Ga", 0.8299, 0.1637, 0.0013], ["N", 0.163, 0.6598, 0.0146], ["N", 0.3297, 0.9989, 0.0137], ["N", 0.1684, 0.1645, 0.0121], ["N", 0.334, 0.4996, 0.0126], ["N", 0.4961, 0.8301, 0.0135], ["N", 0.4993, 0.3318, 0.0129], ["N", 0.6686, 0.6701, 0.0142], ["N", 0.8301, 0.9976, 0.0139], ["N", 0.6646, 0.1668, 0.0132], ["N", 0.8323, 0.4984, 0.0133], ["N", 0.0012, 0.8344, 0.0147], ["N", 0.9978, 0.3296, 0.0142], ["Ga", 0.1662, 0.6656, 0.0547], ["Ga", 0.3332, 0.0003, 0.0542], ["Ga", 0.1676, 0.1646, 0.0545], ["Ga", 0.3353, 0.502, 0.0548], ["Ga", 0.5, 0.8333, 0.0541], ["Ga", 0.5003, 0.3325, 0.0538], ["Ga", 0.6676, 0.668, 0.0546], ["Ga", 0.8324, 0.9993, 0.0544], ["Ga", 0.666, 0.1669, 0.054], ["Ga", 0.8328, 0.4995, 0.0541], ["Ga", 0.0001, 0.8331, 0.0549], ["Ga", 0.9981, 0.3332, 0.0552], ["N", 0.0, 0.5, 0.0674], ["N", 0.1667, 0.8333, 0.0674], ["N", 0.0, 0.0, 0.0674], ["N", 0.1667, 0.3333, 0.0674], ["N", 0.3333, 0.6667, 0.0674], ["N", 0.3333, 0.1667, 0.0674], ["N", 0.5, 0.5, 0.0674], ["N", 0.6667, 0.8333, 0.0674], ["N", 0.5, 0.0, 0.0674], ["N", 0.6667, 0.3333, 0.0674], ["N", 0.8333, 0.6667, 0.0674], ["N", 0.8333, 0.1667, 0.0674], ["Ga", 0.0, 0.5, 0.1081], ["Ga", 0.1667, 0.8333, 0.1081], ["Ga", 0.0, 0.0, 0.1081], ["Ga", 0.1667, 0.3333, 0.1081], ["Ga", 0.3333, 0.6667, 0.1081], ["Ga", 0.3333, 0.1667, 0.1081], ["Ga", 0.5, 0.5, 0.1081], ["Ga", 0.6667, 0.8333, 0.1081], ["Ga", 0.5, 0.0, 0.1081], ["Ga", 0.6667, 0.3333, 0.1081], ["Ga", 0.8333, 0.6667, 0.1081], ["Ga", 0.8333, 0.1667, 0.1081], ["N", 0.1667, 0.6667, 0.1215], ["N", 0.3333, 1.0, 0.1215], ["N", 0.1667, 0.1667, 0.1215], ["N", 0.3333, 0.5, 0.1215], ["N", 0.5, 0.8333, 0.1215], ["N", 0.5, 0.3333, 0.1215], ["N", 0.6667, 0.6667, 0.1215], ["N", 0.8333, 1.0, 0.1215], ["N", 0.6667, 0.1667, 0.1215], ["N", 0.8333, 0.5, 0.1215], ["N", 0.0, 0.8333, 0.1215], ["N", 1.0, 0.3333, 0.1215], ["Ga", 0.1667, 0.6667, 0.1622], ["Ga", 0.3333, 1.0, 0.1622], ["Ga", 0.1667, 0.1667, 0.1622], ["Ga", 0.3333, 0.5, 0.1622], ["Ga", 0.5, 0.8333, 0.1622], ["Ga", 0.5, 0.3333, 0.1622], ["Ga", 0.6667, 0.6667, 0.1622], ["Ga", 0.8333, 1.0, 0.1622], ["Ga", 0.6667, 0.1667, 0.1622], ["Ga", 0.8333, 0.5, 0.1622], ["Ga", 0.0, 0.8333, 0.1622], ["Ga", 1.0, 0.3333, 0.1622], ["N", 0.0, 0.5, 0.1755], ["N", 0.1667, 0.8333, 0.1755], ["N", 0.0, 0.0, 0.1755], ["N", 0.1667, 0.3333, 0.1755], ["N", 0.3333, 0.6667, 0.1755], ["N", 0.3333, 0.1667, 0.1755], ["N", 0.5, 0.5, 0.1755], ["N", 0.6667, 0.8333, 0.1755], ["N", 0.5, 0.0, 0.1755], ["N", 0.6667, 0.3333, 0.1755], ["N", 0.8333, 0.6667, 0.1755], ["N", 0.8333, 0.1667, 0.1755], ["Ga", 0.0, 0.5, 0.2163], ["Ga", 0.1667, 0.8333, 0.2163], ["Ga", 0.0, 0.0, 0.2163], ["Ga", 0.1667, 0.3333, 0.2163], ["Ga", 0.3333, 0.6667, 0.2163], ["Ga", 0.3333, 0.1667, 0.2163], ["Ga", 0.5, 0.5, 0.2163], ["Ga", 0.6667, 0.8333, 0.2163], ["Ga", 0.5, 0.0, 0.2163], ["Ga", 0.6667, 0.3333, 0.2163], ["Ga", 0.8333, 0.6667, 0.2163], ["Ga", 0.8333, 0.1667, 0.2163], ["N", 0.1667, 0.6667, 0.2296], ["N", 0.3333, 1.0, 0.2296], ["N", 0.1667, 0.1667, 0.2296], ["N", 0.3333, 0.5, 0.2296], ["N", 0.5, 0.8333, 0.2296], ["N", 0.5, 0.3333, 0.2296], ["N", 0.6667, 0.6667, 0.2296], ["N", 0.8333, 1.0, 0.2296], ["N", 0.6667, 0.1667, 0.2296], ["N", 0.8333, 0.5, 0.2296], ["N", 0.0, 0.8333, 0.2296], ["N", 1.0, 0.3333, 0.2296], ["H", 0.3333, 1.0, 0.2509], ["H", 0.1667, 0.1667, 0.2509], ["H", 0.3333, 0.5, 0.2509], ["H", 0.5, 0.8333, 0.2509], ["H", 0.6667, 0.6667, 0.2509], ["H", 0.6667, 0.1667, 0.2509], ["H", 0.8333, 0.5, 0.2509], ["H", 0.0, 0.8333, 0.2509], ["H", 1.0, 0.3333, 0.2509], ["O", 0.6097, 0.1284, 0.9118], ["Ga", 0.268, 0.4936, 0.8499], ["O", 0.8539, 0.3888, 0.8271], ["O", 0.3147, 0.6717, 0.9612], ["Ga", 0.8039, 0.884, 0.8905], ["O", 0.473, 0.9789, 0.9632], ["Ga", 0.5108, 0.4278, 0.8342], ["N", 0.8942, 0.3314, 0.6755], ["N", 0.1281, 0.9038, 0.9162], ["Ga", 0.1763, 0.1796, 0.6439], ["Lu", 0.3492, 0.0125, 0.6524], ["Ga", 0.1089, 0.0869, 0.7608], ["O", 0.4404, 0.1288, 0.6934], ["O", 0.4527, 0.6876, 0.6683], ["O", 0.0132, 0.1661, 0.6664], ["N", 0.9941, 0.4932, 0.6256], ["Ga", 0.9236, 0.1934, 0.6993], ["O", 0.1579, 0.8339, 0.6232], ["O", 0.7798, 0.7408, 0.9142], ["Ga", 0.5367, 0.5747, 0.6967], ["N", 0.3406, 0.1251, 0.8832], ["Ga", 0.142, 0.0397, 0.8888], ["O", 0.0003, 0.4767, 0.9624], ["Ga", 0.8455, 0.6133, 0.7079], ["O", 0.1679, 0.3354, 0.6234], ["Ga", 0.8183, 0.857, 0.7457], ["Ga", 0.3262, 0.5097, 0.6435], ["Ga", 0.0416, 0.4794, 0.6969], ["O", 0.939, 0.34, 0.8997], ["Ga", 0.6617, 0.0648, 0.767], ["N", 0.3875, 0.4333, 0.8586], ["O", 0.8703, 0.595, 0.6703], ["Ga", 0.2418, 0.488, 0.7312], ["Ga", 0.0479, 0.7293, 0.8268], ["O", 0.0757, 0.3822, 0.8572], ["Ga", 0.6122, 0.4753, 0.7529], ["O", 0.6578, 0.8861, 0.8736], ["O", 0.339, 0.3278, 0.6636], ["O", 0.0765, 0.6317, 0.9109], ["O", 0.495, 0.066, 0.7591], ["O", 0.4782, 0.9641, 0.6247], ["Ga", 0.4567, 0.1317, 0.8522], ["Ga", 0.0239, 0.8768, 0.6381], ["N", 0.4952, 0.983, 0.8542], ["O", 0.211, 0.6245, 0.7151], ["O", 0.2582, 0.796, 0.6669], ["O", 0.0617, 0.3486, 0.7208], ["O", 0.5983, 0.5477, 0.6635], ["Ga", 0.2504, 0.9661, 0.8023], ["N", 0.9592, 0.6146, 0.8621], ["O", 0.492, 0.9047, 0.7095], ["Ga", 0.0536, 0.5193, 0.879], ["Ga", 0.3489, 0.7432, 0.6914], ["Ga", 0.7731, 0.6986, 0.8009], ["O", 0.6684, 0.3392, 0.9599], ["Ga", 0.4826, 0.8301, 0.9475], ["Lu", 0.329, 0.2383, 0.7066], ["O", 0.3365, 0.1718, 0.6235], ["Lu", 0.3743, 0.0266, 0.9253], ["Ga", 0.9953, 0.2205, 0.8813], ["Ga", 0.3544, 0.8058, 0.8423], ["O", 0.1749, 0.5055, 0.664], ["Ga", 0.818, 0.3547, 0.7448], ["N", 0.3446, 0.5742, 0.7646], ["Ga", 0.6811, 0.6775, 0.946], ["O", 0.9162, 0.6507, 0.7977], ["O", 0.844, 0.6939, 0.9635], ["N", 0.6824, 0.3683, 0.7697], ["O", 0.0285, 0.0299, 0.6195], ["Ga", 0.8315, 0.0032, 0.947], ["O", 0.7236, 0.1706, 0.7312], ["O", 0.4229, 0.8551, 0.9138], ["O", 0.7547, 0.1151, 0.8], ["O", 0.3643, 0.4542, 0.7115], ["O", 0.1348, 0.7927, 0.9649], ["O", 0.696, 0.5616, 0.8294], ["O", 0.6544, 0.513, 0.715], ["Ga", 0.8382, 0.4578, 0.7933], ["O", 0.4554, 0.492, 0.6197], ["O", 0.9315, 0.1134, 0.8456], ["O", 0.4968, 0.3977, 0.913], ["O", 0.5903, 0.3278, 0.854], ["O", 0.6431, 0.8915, 0.7641], ["O", 0.6776, 0.8446, 0.6206], ["O", 0.8624, 0.1619, 0.623], ["Ga", 0.0056, 0.7584, 0.8897], ["O", 0.5396, 0.5165, 0.9636], ["Ga", 0.5286, 0.838, 0.6399], ["O", 0.914, 0.7938, 0.72], ["O", 0.3292, 0.6672, 0.6214], ["O", 0.8326, 0.1563, 0.963], ["Ga", 0.2965, 0.6599, 0.7948], ["O", 0.6728, 0.9675, 0.665], ["O", 0.2169, 0.4776, 0.8118], ["O", 0.8657, 0.7087, 0.6197], ["N", 0.6796, 0.6639, 0.7664], ["N", 0.1083, 0.9227, 0.8276], ["O", 0.9196, 0.5095, 0.7223], ["O", 0.9789, 0.984, 0.9627], ["Ga", 0.5363, 0.7047, 0.7569], ["Ga", 0.0092, 0.842, 0.9468], ["Ga", 0.3603, 0.309, 0.887], ["O", 0.365, 0.1748, 0.9594], ["O", 0.1275, 0.2446, 0.7804], ["Ga", 0.0046, 0.3277, 0.6431], ["O", 0.1515, 0.2139, 0.8949], ["O", 0.9444, 0.9448, 0.773], ["O", 0.4436, 0.3798, 0.7981], ["O", 0.8593, 0.054, 0.9105], ["Ga", 0.5218, 0.08, 0.7204], ["N", 0.8796, 0.867, 0.6632], ["Lu", 0.7936, 0.2773, 0.9328], ["Ga", 0.8372, 0.0007, 0.6435], ["O", 0.2544, 0.6439, 0.8641], ["O", 0.436, 0.3104, 0.7464], ["N", 0.6535, 0.3546, 0.629], ["Lu", 0.9693, 0.2825, 0.8111], ["Ga", 0.771, 0.6777, 0.6526], ["Lu", 0.6629, 0.9347, 0.828], ["N", 0.9637, 0.9018, 0.8742], ["Ga", 0.9833, 0.9601, 0.6966], ["Ga", 0.9688, 0.9622, 0.8366], ["Ga", 0.461, 0.2111, 0.7767], ["Ga", 0.1373, 0.6392, 0.9461], ["Ga", 0.8228, 0.4255, 0.6495], ["O", 0.594, 0.7333, 0.7178], ["O", 0.1632, 0.0228, 0.6664], ["O", 0.4617, 0.7546, 0.8175], ["Ga", 0.1623, 0.6554, 0.6393], ["O", 0.1291, 0.0951, 0.7214], ["O", 0.9441, 0.3923, 0.7744], ["N", 0.2285, 0.7738, 0.8107], ["Ga", 0.5004, 0.3738, 0.6399], ["N", 0.8479, 0.0069, 0.7151], ["O", 0.2594, 0.0663, 0.7711], ["O", 0.4241, 0.1213, 0.8132], ["Ga", 0.6646, 0.9118, 0.7012], ["Ga", 0.5119, 0.3478, 0.9468], ["Ga", 0.5664, 0.9735, 0.889], ["O", 0.7915, 0.8446, 0.8219], ["Ga", 0.7768, 0.47, 0.8493], ["Ga", 0.2972, 0.4005, 0.7866], ["N", 0.6545, 0.8328, 0.9587]]}, "structure_after_r2scan": {"lattice_angstrom": [[9.567, 5.524, 0.0], [-9.567, 5.524, 0.0], [0.0, 0.0, 48.031]], "sites_fractional": [["Ga", 0.9955, 0.4992, 0.5859], ["Ga", 0.166, 0.8351, 0.5833], ["Ga", 0.0048, 0.0066, 0.5812], ["Ga", 0.1677, 0.3356, 0.5836], ["Ga", 0.3308, 0.6675, 0.5813], ["Ga", 0.3359, 0.1684, 0.5841], ["Ga", 0.4955, 0.5018, 0.5821], ["Ga", 0.6711, 0.8351, 0.5823], ["Ga", 0.5011, 0.9982, 0.5859], ["Ga", 0.6665, 0.3382, 0.5892], ["Ga", 0.8352, 0.6692, 0.5829], ["Ga", 0.8366, 0.1671, 0.585], ["N", 0.1622, 0.6672, 0.5705], ["N", 0.3362, 0.0008, 0.5714], ["N", 0.1729, 0.1729, 0.5699], ["N", 0.33, 0.5012, 0.5691], ["N", 0.5017, 0.8344, 0.5705], ["N", 0.5022, 0.3355, 0.5714], ["N", 0.6663, 0.6662, 0.5703], ["N", 0.8361, 0.0028, 0.5697], ["N", 0.6674, 0.1691, 0.5735], ["N", 0.8308, 0.4993, 0.5714], ["N", 0.0025, 0.8376, 0.5696], ["N", 0.0007, 0.3352, 0.571], ["Ga", 0.1649, 0.666, 0.5301], ["Ga", 0.3341, 0.0002, 0.5306], ["Ga", 0.1684, 0.1683, 0.5297], ["Ga", 0.3324, 0.4996, 0.5293], ["Ga", 0.5004, 0.8343, 0.53], ["Ga", 0.5014, 0.3334, 0.5308], ["Ga", 0.6668, 0.6665, 0.5298], ["Ga", 0.8337, 0.0011, 0.5296], ["Ga", 0.6668, 0.1677, 0.5318], ["Ga", 0.8324, 0.4987, 0.5309], ["Ga", 0.0004, 0.8336, 0.5296], ["Ga", 0.0, 0.3338, 0.5306], ["N", 0.0, 0.5, 0.5168], ["N", 0.1667, 0.8333, 0.5168], ["N", 0.0, 0.0, 0.5168], ["N", 0.1667, 0.3333, 0.5168], ["N", 0.3333, 0.6667, 0.5168], ["N", 0.3333, 0.1667, 0.5168], ["N", 0.5, 0.5, 0.5168], ["N", 0.6667, 0.8333, 0.5168], ["N", 0.5, 0.0, 0.5168], ["N", 0.6667, 0.3333, 0.5168], ["N", 0.8333, 0.6667, 0.5168], ["N", 0.8333, 0.1667, 0.5168], ["Ga", 0.0, 0.5, 0.476], ["Ga", 0.1667, 0.8333, 0.476], ["Ga", 0.0, 0.0, 0.476], ["Ga", 0.1667, 0.3333, 0.476], ["Ga", 0.3333, 0.6667, 0.476], ["Ga", 0.3333, 0.1667, 0.476], ["Ga", 0.5, 0.5, 0.476], ["Ga", 0.6667, 0.8333, 0.476], ["Ga", 0.5, 0.0, 0.476], ["Ga", 0.6667, 0.3333, 0.476], ["Ga", 0.8333, 0.6667, 0.476], ["Ga", 0.8333, 0.1667, 0.476], ["N", 0.1667, 0.6667, 0.4627], ["N", 0.3333, 1.0, 0.4627], ["N", 0.1667, 0.1667, 0.4627], ["N", 0.3333, 0.5, 0.4627], ["N", 0.5, 0.8333, 0.4627], ["N", 0.5, 0.3333, 0.4627], ["N", 0.6667, 0.6667, 0.4627], ["N", 0.8333, 1.0, 0.4627], ["N", 0.6667, 0.1667, 0.4627], ["N", 0.8333, 0.5, 0.4627], ["N", 0.0, 0.8333, 0.4627], ["N", 1.0, 0.3333, 0.4627], ["Ga", 0.1667, 0.6667, 0.4219], ["Ga", 0.3333, 1.0, 0.4219], ["Ga", 0.1667, 0.1667, 0.4219], ["Ga", 0.3333, 0.5, 0.4219], ["Ga", 0.5, 0.8333, 0.4219], ["Ga", 0.5, 0.3333, 0.4219], ["Ga", 0.6667, 0.6667, 0.4219], ["Ga", 0.8333, 1.0, 0.4219], ["Ga", 0.6667, 0.1667, 0.4219], ["Ga", 0.8333, 0.5, 0.4219], ["Ga", 0.0, 0.8333, 0.4219], ["Ga", 1.0, 0.3333, 0.4219], ["N", 0.0, 0.5, 0.4086], ["N", 0.1667, 0.8333, 0.4086], ["N", 0.0, 0.0, 0.4086], ["N", 0.1667, 0.3333, 0.4086], ["N", 0.3333, 0.6667, 0.4086], ["N", 0.3333, 0.1667, 0.4086], ["N", 0.5, 0.5, 0.4086], ["N", 0.6667, 0.8333, 0.4086], ["N", 0.5, 0.0, 0.4086], ["N", 0.6667, 0.3333, 0.4086], ["N", 0.8333, 0.6667, 0.4086], ["N", 0.8333, 0.1667, 0.4086], ["Ga", 0.0, 0.5, 0.3679], ["Ga", 0.1667, 0.8333, 0.3679], ["Ga", 0.0, 0.0, 0.3679], ["Ga", 0.1667, 0.3333, 0.3679], ["Ga", 0.3333, 0.6667, 0.3679], ["Ga", 0.3333, 0.1667, 0.3679], ["Ga", 0.5, 0.5, 0.3679], ["Ga", 0.6667, 0.8333, 0.3679], ["Ga", 0.5, 0.0, 0.3679], ["Ga", 0.6667, 0.3333, 0.3679], ["Ga", 0.8333, 0.6667, 0.3679], ["Ga", 0.8333, 0.1667, 0.3679], ["N", 0.1667, 0.6667, 0.3545], ["N", 0.3333, 1.0, 0.3545], ["N", 0.1667, 0.1667, 0.3545], ["N", 0.3333, 0.5, 0.3545], ["N", 0.5, 0.8333, 0.3545], ["N", 0.5, 0.3333, 0.3545], ["N", 0.6667, 0.6667, 0.3545], ["N", 0.8333, 1.0, 0.3545], ["N", 0.6667, 0.1667, 0.3545], ["N", 0.8333, 0.5, 0.3545], ["N", 0.0, 0.8333, 0.3545], ["N", 1.0, 0.3333, 0.3545], ["H", 0.3333, 1.0, 0.3333], ["H", 0.1667, 0.1667, 0.3333], ["H", 0.3333, 0.5, 0.3333], ["H", 0.5, 0.8333, 0.3333], ["H", 0.6667, 0.6667, 0.3333], ["H", 0.6667, 0.1667, 0.3333], ["H", 0.8333, 0.5, 0.3333], ["H", 0.0, 0.8333, 0.3333], ["H", 1.0, 0.3333, 0.3333], ["Ga", 0.9975, 0.4958, 0.9995], ["Ga", 0.1649, 0.827, 0.0018], ["Ga", 0.9965, 0.9955, 0.0007], ["Ga", 0.1654, 0.3315, 0.0061], ["Ga", 0.3287, 0.6654, 0.9998], ["Ga", 0.3379, 0.1644, 0.9973], ["Ga", 0.5062, 0.5025, 0.0012], ["Ga", 0.6634, 0.8318, 0.9992], ["Ga", 0.4967, 0.9986, 0.0], ["Ga", 0.6687, 0.3337, 0.9985], ["Ga", 0.8363, 0.6673, 0.0012], ["Ga", 0.8306, 0.1631, 0.0007], ["N", 0.1639, 0.6597, 0.0145], ["N", 0.3299, 0.9985, 0.0134], ["N", 0.1687, 0.1646, 0.0118], ["N", 0.3345, 0.4995, 0.0125], ["N", 0.4971, 0.83, 0.0134], ["N", 0.5003, 0.3318, 0.0129], ["N", 0.669, 0.6696, 0.0141], ["N", 0.831, 0.9971, 0.0137], ["N", 0.6654, 0.1664, 0.013], ["N", 0.8331, 0.4983, 0.0133], ["N", 0.0016, 0.8342, 0.0146], ["N", 0.998, 0.3293, 0.0141], ["Ga", 0.1662, 0.6656, 0.0544], ["Ga", 0.3331, 0.0001, 0.0538], ["Ga", 0.1675, 0.1646, 0.0541], ["Ga", 0.3352, 0.502, 0.0545], ["Ga", 0.5001, 0.8333, 0.0538], ["Ga", 0.5004, 0.3325, 0.0535], ["Ga", 0.6677, 0.6681, 0.0543], ["Ga", 0.8324, 0.9991, 0.0541], ["Ga", 0.666, 0.1669, 0.0537], ["Ga", 0.8329, 0.4995, 0.0538], ["Ga", 0.0001, 0.8331, 0.0546], ["Ga", 0.9982, 0.3332, 0.0548], ["N", 0.0, 0.5, 0.0674], ["N", 0.1667, 0.8333, 0.0674], ["N", 0.0, 0.0, 0.0674], ["N", 0.1667, 0.3333, 0.0674], ["N", 0.3333, 0.6667, 0.0674], ["N", 0.3333, 0.1667, 0.0674], ["N", 0.5, 0.5, 0.0674], ["N", 0.6667, 0.8333, 0.0674], ["N", 0.5, 0.0, 0.0674], ["N", 0.6667, 0.3333, 0.0674], ["N", 0.8333, 0.6667, 0.0674], ["N", 0.8333, 0.1667, 0.0674], ["Ga", 0.0, 0.5, 0.1081], ["Ga", 0.1667, 0.8333, 0.1081], ["Ga", 0.0, 0.0, 0.1081], ["Ga", 0.1667, 0.3333, 0.1081], ["Ga", 0.3333, 0.6667, 0.1081], ["Ga", 0.3333, 0.1667, 0.1081], ["Ga", 0.5, 0.5, 0.1081], ["Ga", 0.6667, 0.8333, 0.1081], ["Ga", 0.5, 0.0, 0.1081], ["Ga", 0.6667, 0.3333, 0.1081], ["Ga", 0.8333, 0.6667, 0.1081], ["Ga", 0.8333, 0.1667, 0.1081], ["N", 0.1667, 0.6667, 0.1215], ["N", 0.3333, 1.0, 0.1215], ["N", 0.1667, 0.1667, 0.1215], ["N", 0.3333, 0.5, 0.1215], ["N", 0.5, 0.8333, 0.1215], ["N", 0.5, 0.3333, 0.1215], ["N", 0.6667, 0.6667, 0.1215], ["N", 0.8333, 1.0, 0.1215], ["N", 0.6667, 0.1667, 0.1215], ["N", 0.8333, 0.5, 0.1215], ["N", 0.0, 0.8333, 0.1215], ["N", 1.0, 0.3333, 0.1215], ["Ga", 0.1667, 0.6667, 0.1622], ["Ga", 0.3333, 1.0, 0.1622], ["Ga", 0.1667, 0.1667, 0.1622], ["Ga", 0.3333, 0.5, 0.1622], ["Ga", 0.5, 0.8333, 0.1622], ["Ga", 0.5, 0.3333, 0.1622], ["Ga", 0.6667, 0.6667, 0.1622], ["Ga", 0.8333, 1.0, 0.1622], ["Ga", 0.6667, 0.1667, 0.1622], ["Ga", 0.8333, 0.5, 0.1622], ["Ga", 0.0, 0.8333, 0.1622], ["Ga", 1.0, 0.3333, 0.1622], ["N", 0.0, 0.5, 0.1755], ["N", 0.1667, 0.8333, 0.1755], ["N", 0.0, 0.0, 0.1755], ["N", 0.1667, 0.3333, 0.1755], ["N", 0.3333, 0.6667, 0.1755], ["N", 0.3333, 0.1667, 0.1755], ["N", 0.5, 0.5, 0.1755], ["N", 0.6667, 0.8333, 0.1755], ["N", 0.5, 0.0, 0.1755], ["N", 0.6667, 0.3333, 0.1755], ["N", 0.8333, 0.6667, 0.1755], ["N", 0.8333, 0.1667, 0.1755], ["Ga", 0.0, 0.5, 0.2163], ["Ga", 0.1667, 0.8333, 0.2163], ["Ga", 0.0, 0.0, 0.2163], ["Ga", 0.1667, 0.3333, 0.2163], ["Ga", 0.3333, 0.6667, 0.2163], ["Ga", 0.3333, 0.1667, 0.2163], ["Ga", 0.5, 0.5, 0.2163], ["Ga", 0.6667, 0.8333, 0.2163], ["Ga", 0.5, 0.0, 0.2163], ["Ga", 0.6667, 0.3333, 0.2163], ["Ga", 0.8333, 0.6667, 0.2163], ["Ga", 0.8333, 0.1667, 0.2163], ["N", 0.1667, 0.6667, 0.2296], ["N", 0.3333, 1.0, 0.2296], ["N", 0.1667, 0.1667, 0.2296], ["N", 0.3333, 0.5, 0.2296], ["N", 0.5, 0.8333, 0.2296], ["N", 0.5, 0.3333, 0.2296], ["N", 0.6667, 0.6667, 0.2296], ["N", 0.8333, 1.0, 0.2296], ["N", 0.6667, 0.1667, 0.2296], ["N", 0.8333, 0.5, 0.2296], ["N", 0.0, 0.8333, 0.2296], ["N", 1.0, 0.3333, 0.2296], ["H", 0.3333, 1.0, 0.2509], ["H", 0.1667, 0.1667, 0.2509], ["H", 0.3333, 0.5, 0.2509], ["H", 0.5, 0.8333, 0.2509], ["H", 0.6667, 0.6667, 0.2509], ["H", 0.6667, 0.1667, 0.2509], ["H", 0.8333, 0.5, 0.2509], ["H", 0.0, 0.8333, 0.2509], ["H", 1.0, 0.3333, 0.2509], ["O", 0.6176, 0.1261, 0.9119], ["Ga", 0.2771, 0.4918, 0.8497], ["O", 0.8618, 0.3824, 0.8271], ["O", 0.3156, 0.6699, 0.961], ["Ga", 0.8118, 0.8829, 0.8901], ["O", 0.4726, 0.9757, 0.963], ["Ga", 0.5205, 0.4246, 0.8338], ["N", 0.9001, 0.3307, 0.6754], ["N", 0.1329, 0.8996, 0.916], ["Ga", 0.1839, 0.1808, 0.6442], ["Lu", 0.3531, 0.0128, 0.6531], ["Ga", 0.1204, 0.0846, 0.7613], ["O", 0.4484, 0.1257, 0.6933], ["O", 0.4577, 0.6993, 0.6654], ["O", 0.0199, 0.1679, 0.6658], ["N", 0.9948, 0.4913, 0.6255], ["Ga", 0.9262, 0.1909, 0.6995], ["O", 0.16, 0.8325, 0.6227], ["O", 0.7873, 0.7425, 0.9149], ["Ga", 0.5457, 0.5625, 0.6985], ["N", 0.3463, 0.1222, 0.883], ["Ga", 0.1471, 0.0377, 0.8888], ["O", 0.0009, 0.4731, 0.962], ["Ga", 0.855, 0.6121, 0.7086], ["O", 0.1748, 0.3356, 0.6232], ["Ga", 0.8265, 0.8604, 0.7468], ["Ga", 0.3342, 0.5227, 0.6423], ["Ga", 0.0495, 0.478, 0.6968], ["O", 0.9423, 0.3371, 0.8989], ["Ga", 0.6757, 0.0625, 0.766], ["N", 0.3955, 0.4295, 0.8579], ["O", 0.875, 0.5937, 0.6706], ["Ga", 0.2492, 0.4852, 0.731], ["Ga", 0.0568, 0.7277, 0.8261], ["O", 0.0851, 0.3801, 0.857], ["Ga", 0.6211, 0.4707, 0.7537], ["O", 0.6634, 0.8812, 0.8738], ["O", 0.3479, 0.3181, 0.6642], ["O", 0.0815, 0.6266, 0.9105], ["O", 0.5082, 0.0629, 0.7587], ["O", 0.4829, 0.9655, 0.6246], ["Ga", 0.465, 0.13, 0.8521], ["Ga", 0.0287, 0.8767, 0.6385], ["N", 0.5051, 0.9822, 0.8537], ["O", 0.2217, 0.6221, 0.7143], ["O", 0.2581, 0.7953, 0.667], ["O", 0.0688, 0.3468, 0.7202], ["O", 0.6011, 0.5504, 0.6637], ["Ga", 0.259, 0.964, 0.8024], ["N", 0.969, 0.6131, 0.8613], ["O", 0.501, 0.9055, 0.7081], ["Ga", 0.0626, 0.5181, 0.8782], ["Ga", 0.3554, 0.7454, 0.6908], ["Ga", 0.781, 0.6945, 0.8007], ["O", 0.6708, 0.3384, 0.9598], ["Ga", 0.4833, 0.8279, 0.9469], ["Lu", 0.3353, 0.232, 0.7071], ["O", 0.3381, 0.1671, 0.6228], ["Lu", 0.3777, 0.0261, 0.9243], ["Ga", 0.0017, 0.2188, 0.8809], ["Ga", 0.3638, 0.8042, 0.8419], ["O", 0.1797, 0.5048, 0.6635], ["Ga", 0.8304, 0.3538, 0.7448], ["N", 0.3536, 0.5729, 0.7642], ["Ga", 0.6809, 0.6755, 0.9457], ["O", 0.925, 0.6468, 0.7972], ["O", 0.8416, 0.6893, 0.9634], ["N", 0.6928, 0.3635, 0.7696], ["O", 0.0316, 0.029, 0.6196], ["Ga", 0.8319, 0.0006, 0.9464], ["O", 0.7362, 0.171, 0.7304], ["O", 0.4264, 0.8542, 0.9132], ["O", 0.7672, 0.1104, 0.7991], ["O", 0.3689, 0.4467, 0.7115], ["O", 0.1283, 0.7843, 0.9649], ["O", 0.706, 0.5578, 0.8292], ["O", 0.6639, 0.5054, 0.7154], ["Ga", 0.848, 0.4538, 0.7934], ["O", 0.4582, 0.4916, 0.6197], ["O", 0.9376, 0.1101, 0.8455], ["O", 0.5055, 0.3987, 0.9124], ["O", 0.5989, 0.3248, 0.8539], ["O", 0.6578, 0.8897, 0.7614], ["O", 0.6874, 0.8529, 0.6203], ["O", 0.8696, 0.1642, 0.6226], ["Ga", 0.0131, 0.7564, 0.8887], ["O", 0.5379, 0.5143, 0.9632], ["Ga", 0.5484, 0.8556, 0.6409], ["O", 0.9172, 0.7911, 0.7204], ["O", 0.3169, 0.659, 0.6197], ["O", 0.8351, 0.1545, 0.9626], ["Ga", 0.3061, 0.6585, 0.7945], ["O", 0.6905, 0.9768, 0.6657], ["O", 0.226, 0.477, 0.8117], ["O", 0.8667, 0.7099, 0.6199], ["N", 0.6887, 0.6612, 0.766], ["N", 0.1157, 0.9204, 0.8272], ["O", 0.9303, 0.5092, 0.7225], ["O", 0.9785, 0.9795, 0.9622], ["Ga", 0.5451, 0.7007, 0.7563], ["Ga", 0.006, 0.8359, 0.9454], ["Ga", 0.3671, 0.3067, 0.8865], ["O", 0.3677, 0.1757, 0.9591], ["O", 0.1392, 0.2436, 0.7803], ["Ga", 0.0115, 0.3287, 0.6432], ["O", 0.1581, 0.2124, 0.8946], ["O", 0.9554, 0.945, 0.7736], ["O", 0.456, 0.3826, 0.7975], ["O", 0.8654, 0.0522, 0.9102], ["Ga", 0.5331, 0.0793, 0.7201], ["N", 0.8861, 0.8667, 0.6635], ["Lu", 0.801, 0.279, 0.9323], ["Ga", 0.8524, 0.0066, 0.6438], ["O", 0.2639, 0.6425, 0.8639], ["O", 0.447, 0.3047, 0.746], ["N", 0.6586, 0.3585, 0.6288], ["Lu", 0.9803, 0.2798, 0.811], ["Ga", 0.7768, 0.6773, 0.6535], ["Lu", 0.6732, 0.9352, 0.8282], ["N", 0.9701, 0.8983, 0.8738], ["Ga", 0.9881, 0.9561, 0.6974], ["Ga", 0.9751, 0.9575, 0.8362], ["Ga", 0.472, 0.2053, 0.7762], ["Ga", 0.1383, 0.6367, 0.9457], ["Ga", 0.8262, 0.423, 0.6499], ["O", 0.5904, 0.7247, 0.7166], ["O", 0.1674, 0.0202, 0.6661], ["O", 0.473, 0.7562, 0.8167], ["Ga", 0.1617, 0.655, 0.6393], ["O", 0.1356, 0.09, 0.7219], ["O", 0.9556, 0.3897, 0.7745], ["N", 0.2384, 0.7731, 0.8102], ["Ga", 0.506, 0.3765, 0.6406], ["N", 0.855, 0.0045, 0.715], ["O", 0.2697, 0.0602, 0.7704], ["O", 0.4321, 0.1208, 0.8131], ["Ga", 0.6718, 0.9067, 0.7013], ["Ga", 0.5152, 0.3475, 0.9464], ["Ga", 0.5736, 0.9716, 0.8888], ["O", 0.7976, 0.8405, 0.8215], ["Ga", 0.7859, 0.4661, 0.849], ["Ga", 0.3076, 0.4011, 0.7866], ["N", 0.655, 0.8312, 0.9584]]}, "definitions": "The barrier for holes is the channel's valence edge less the insulator's, and that for electrons is the insulator's conduction edge less the channel's. By our own rule, the glass's valence edge passes over one filled level for every 20 anions, which in oxides usually puts it 0.2 to 0.7 eV under the highest, and with nitrogen can put it further. Its conduction edge passes over up to as many empty levels that are spread over fewer than ten atoms.", "run_times": ["r²SCAN and HSE06 on the channel's crystal (4 atoms): 11 s on 16 vCPUs (Intel Xeon).", "melt, quench and vibrations of the glass with PET-MAD, 6 runs (123 atoms): 1,770 to 2,508 s each on 4 vCPUs (AMD EPYC).", "r²SCAN relaxation of the glass in the DFT code, 6 runs (123 atoms): 334 to 1,331 s each on 16 vCPUs (Intel Xeon).", "levels of the glass in the DFT code, once with HSE06 and twice with dielectric-dependent PBE0, 6 runs (123 atoms): 601 to 1,377 s each on 16 vCPUs (Intel Xeon).", "melt and quench of the insulator on the channel with PET-MAD, 10 runs (311 atoms): 1,170 to 2,218 s each on 16 vCPUs (AMD EPYC).", "r²SCAN relaxation of the stack in the DFT code, 10 runs (401 atoms): 516 to 1,323 s each on 16 vCPUs (Intel Xeon)."]}